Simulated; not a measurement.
{"formula": "NaSnF5", "space_group": "C2/c", "property": "Bader charges", "method": {"name": "r²SCAN, with Bader's analysis of the density", "program": "our DFT code", "known_error": "In our tests on over 100 crystals, our DFT code's and VASP's mean charges of an element differed by 0.01 e in the median, and by about 0.3 e at most, in perchlorates, where our DFT code's match a calculation with all the electrons."}, "notes": ["A Bader charge is not an oxidation state: in a salt it's usually smaller, and in an alloy it also counts how the atoms share the space.", "Our own script averages the atoms' charges, and gives any maximum of the density on a bond between two like atoms of a non-metal or metalloid to those atoms.", "The values leave out spin–orbit coupling.", "The remaining notes are on the crystal's structure and ground state.", "The gap of a halide in r²SCAN is typically 25 to 35% too narrow, by our tests."], "structure": {"cell": {"a": 9.179, "b": 6.64, "c": 7.994, "beta": 116.06}, "sites": [["Na", "4e", 0, 0.4789, 0.25], ["Sn", "4a", 0, 0, 0], ["F", "4e", 0, 0.0719, 0.25], ["F", "8f", 0.0214, 0.288, 0.9718], ["F", "8f", 0.2328, 0.0308, 0.6229]], "relaxed_in": "r²SCAN", "starting_structure": "a calculated one from the Alexandria database"}, "values": {"mean_charges_e": {"Na": 0.92, "Sn": 2.85, "F": -0.75}, "mean_basin_volumes_Å3": {"Na": 8.6, "Sn": 9.4, "F": 17.6}}, "ground_state": {"method": "r²SCAN", "program": "our DFT code", "energy_above_hull_meV_per_atom": 0, "magnetic_order": "none"}, "notes_on_the_results": {"notes": ["The basins leave out 3% of the cell, where the density is under 0.001 electrons per bohr³."]}, "run_times": {"this_property": ["Our DFT code, r²SCAN single point with Bader charges (14 atoms, 189 k-points): 41 s on 4 vCPUs (Intel Xeon)."]}}